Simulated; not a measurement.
{"formula": "RbBiHgTe3", "space_group": "Cmcm", "property": "orbital make-up of the electronic states", "method": {"name": "r²SCAN+rVV10, with Löwdin's projections of the states", "program": "our DFT code", "known_error": "In our tests on 61 crystals, our DFT code and VASP agreed within 0.05 eV on a centre and 1 point on a share nine times in ten, but another choice of orbitals often changes a share by 10 to 60% of itself, and typically moves a centre by 0.1 eV, or by 0.3 for an early metal's d and 0.7 for a metal's p."}, "notes": ["Our DFT code projects the states on free atoms' orbitals, made orthogonal by Löwdin's method, and our own script averages over energy, so counts and shares are approximate.", "A shell's centre is the mean energy of the middle 80% of its filled states, over all its element's atoms, and its marks are the means around their 10% and 90% points. Its count includes its share of the bonds, so a formally empty shell has one too.", "Energies are from the valence-band top, and states are counted down to −17 eV. A shell may have gaps between its marks, so its centre is a mean and needn't be a level. Weight in a distant band can pull a mark far out, and the centre too.", "The shares of the highest filled and the lowest empty state are means over any states that are degenerate with them. Those within 0.3 eV can differ, since a flatter band nearby can outweigh that state.", "The rest of the states lies in shells that aren't named, such as most elements' outer s, or in no orbital, as between the atoms. Most metals' empty p shells aren't projected on, so their neighbours' counts and shares take in part of that weight.", "The remaining notes are on the crystal's structure and ground state.", "The ground state's two gaps alone don't show whether spin–orbit coupling has inverted the bands.", "Without spin–orbit coupling, the gap in r²SCAN+rVV10 of a compound of Pb, Bi or Po can be far wider than the real one, as it is in PbTe and Bi₂Te₃.", "With spin–orbit coupling a gap in r²SCAN+rVV10 is usually too narrow, unless the bands are inverted, so it needn't be nearer the real one than the gap without."], "values": {"filled_shells": {"Rb 4p": {"electrons_per_atom": 6.0, "centre_eV": -11.06, "lower_mark_eV": -11.2, "upper_mark_eV": -10.7}, "Bi 6s": {"electrons_per_atom": 2.0, "centre_eV": -10.52, "lower_mark_eV": -12.4, "upper_mark_eV": -4.6}, "Bi 6p": {"electrons_per_atom": 2.5, "centre_eV": null, "lower_mark_eV": null, "upper_mark_eV": -1.6}, "Hg 5d": {"electrons_per_atom": 10.0, "centre_eV": -6.67, "lower_mark_eV": -6.9, "upper_mark_eV": -6.3}, "Te 5s": {"electrons_per_atom": 1.9, "centre_eV": -10.35, "lower_mark_eV": -11.8, "upper_mark_eV": -7.1}, "Te 5p": {"electrons_per_atom": 4.7, "centre_eV": -1.63, "lower_mark_eV": -4.4, "upper_mark_eV": -0.4}}, "shares_within_0.3_eV_of_the_valence_band_top_percent": {"Te 5p": 89, "Bi 6s": 5, "Hg 5d": 2, "Bi 6p": 2, "the rest": 3}, "shares_within_0.3_eV_of_the_conduction_band_bottom_percent": {"Bi 6p": 56, "Te 5p": 12, "Te 5s": 4, "Hg 5d": 1, "the rest": 26}, "shares_of_the_highest_filled_state_percent": {"Te 5p": 88, "Bi 6s": 10, "Hg 5d": 1, "the rest": 1}, "shares_of_the_lowest_empty_state_percent": {"Bi 6p": 59, "Te 5p": 7, "Te 5s": 2, "Hg 5d": 1, "the rest": 30}}, "structure": {"cell": {"a": 4.564, "b": 15.693, "c": 11.84}, "sites": [["Rb", "4c", 0, 0.2486, 0.25], ["Bi", "4a", 0, 0, 0], ["Hg", "4c", 0, 0.5489, 0.25], ["Te", "4c", 0, 0.9322, 0.25], ["Te", "8f", 0, 0.3641, 0.5423]], "relaxed_in": "r²SCAN+rVV10", "starting_structure": "a calculated one, made by putting other elements into a structure from the Materials Project or the Crystallography Open Database and relaxing it with the learned potential PET-OMat"}, "ground_state": {"method": "r²SCAN+rVV10", "program": "our DFT code", "energy_above_hull_meV_per_atom": 0, "magnetic_order": "none"}, "notes_on_the_results": {"notes": ["Part of Bi 6p lies far down, among the s bands, which pull its lower mark down to −9.3 eV, and can pull its centre too, which comes out at −3.39 eV, so neither is given as a value.", "The highest energy at which Rb 4p holds most of the states is −10.93 eV, with no empty range between that and the next filled states.", "These states are calculated without spin–orbit coupling, which would split Bi 6p, Hg 5d, Rb 4p and Te 5p, and could mix or swap the make-up of the band edges.", "The remaining notes are on the crystal's structure and ground state.", "The crystal's relaxation began in space group Cmc2_1 with 12 atoms in the primitive cell, and ended within 0.03 Å of the higher symmetry of space group Cmcm."]}, "run_times": {"this_property": ["Our DFT code, r²SCAN+rVV10 single point with density of states (12 atoms, 147 k-points, 845-point k-mesh for the density of states): 2.2 min on 16 vCPUs (Intel Xeon)."]}}